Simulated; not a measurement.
{"material": "amorphous SiO₂/largely crystalline HfO₂ with an oxide layer of 75% Sr and 25% Mo", "family": "dipole layers between amorphous silica and largely crystalline hafnia", "design": {"dopant": "Sr", "codopant": "Mo", "share": 25}, "added_cations_1e14_per_cm2": {"Mo": 1.81, "Sr": 5.44}, "method": "Learned potentials made this structure. NEP89 quenched the two films, and PET-MAD relaxed them, and then, with every mass set to 25 u, melted the middle of the stack at 5000 K, held it at 3200 K for 4.5 ps, cooled it to 1400 K in 9 ps and then to 100 K, and relaxed it. r²SCAN at 500 eV (PAW, Γ point, dipole correction) then relaxed it for up to 12 steps, towards 0.12 eV/Å. Atoms tagged 0 stayed where the potentials put them, and those tagged 2 moved as one body. The undoped stacks' and crystalline oxides' values were calculated beforehand in the DFT code, with the same PAW files. A threshold shift is the vacuum step of a blank, which is the same stack with a layer of HfO₂, less this stack's.", "check_against_measurements": "This method missed its check: for six elements, differences between mean shifts were 0.32 V off, where 0.25 was allowed and predicting no change gives 0.44. That supports a large change's direction, and not its size. The other quantities are unchecked. No measured shift was compared for Mo. Measured with Sr alone, in other stacks: the most negative of five caps of unknown dose (Kirsch et al., Applied Physics Letters, 2008), whose shifts were 0.25 to 0.6 V in size (Sivasubramani et al., VLSI Symposium 2007).", "limits": "There is no silicon channel, gate metal or fixed charge, and the layer was put at the interface by hand. The potentials have no explicit long-range electrostatics. PET-MAD's energies favour large dipoles more than r²SCAN's do, so it probably exaggerates differences between layers. The slab's free faces can set its gap. The melt's height is fixed by an assumed volume for each oxide, which the added thickness mostly repeats.", "note": "This is one small glass. Its step scatters from glass to glass by 0.6 to 1.2 V, depending on the layer, so only the mean of many is a prediction. A state's shares are as the DFT code divides it among the atoms, and another division would give other shares.", "zero_of_the_shifts": "The blank only adds HfO₂ to HfO₂, which should shift nothing, yet its vacuum step lies 0.26 ± 0.05 V from that of the stack with no layer, for an unknown cause. So the zero of these shifts is unsure by about that much, and those from the blank were mostly more negative than the measured ones.", "threshold_shift_of_all_cells_V": {"mean": -0.851, "standard_error": 0.081, "cells": 127, "mean_from_the_stack_with_no_layer": -0.588}, "r2SCAN": {"vacuum_step_hafnia_less_silica_eV": -0.844, "slab_gap_eV": 2.36, "highest_filled_state_shares": {"O": 0.95, "Si": 0.0, "Hf": 0.04, "Sr": 0.0, "Mo": 0.0}, "lowest_empty_state_shares": {"O": 0.39, "Si": 0.0, "Hf": 0.02, "Sr": 0.01, "Mo": 0.58}, "threshold_shift_V": -1.051, "largest_force_left_eV_per_angstrom": 0.078, "dopants": {"Mo": {"effective_coordination_number": 4.02, "oxygen_bond_angstrom": 1.792, "share_of_its_oxygens_on_Si": 0.22, "share_of_its_oxygens_on_Hf": 0.22}, "Sr": {"effective_coordination_number": 5.32, "oxygen_bond_angstrom": 2.561, "share_of_its_oxygens_on_Si": 0.45, "share_of_its_oxygens_on_Hf": 0.45}}, "Si_O_Si_bridges": 43, "oxygens_on_one_Si": 10, "O_O_bonds": 0}, "structure_from_the_learned_potentials": {"cell_angstrom": [10.5, 10.5, 30.0], "elements": "O O O O Si Si O Si Si Si Si O O Si O O O O Si O O O Si O O O Si Si O Si Si Si Si O O O O Si O O O Si O Si O O O O Si O O O O O O Si Si O Si O O O O O Si O O O O Si O O Hf O O O O O O O O O O O O O O Hf O Hf O Hf O O Hf O O O O O Hf Hf O Hf O O O O O Hf O Hf Hf Hf O Hf O Hf O Hf O O O O O O Hf Hf Hf O Hf O O O Hf Hf Hf O O O O Hf Hf O Sr O O Sr O Sr O Sr O O Sr O O O Mo Sr O O O Mo", "tags": "11100110101111110100100100100100010101110111101110000011010011101010010111211112112221122211221212112121222222211222121212121112221211212112111211111111111111111111", "positions_angstrom": [[1.16, 4.563, 11.462], [8.947, 10.38, 13.107], [0.956, 4.337, 14.055], [1.158, 9.436, 7.562], [10.282, 9.322, 8.369], [7.871, 6.238, 14.05], [2.297, 2.56, 12.533], [3.871, 9.848, 6.877], [0.949, 3.527, 12.69], [7.702, 5.45, 6.828], [4.045, 0.146, 9.794], [4.055, 6.739, 11.041], [0.717, 6.787, 10.177], [7.422, 4.501, 16.334], [4.614, 8.708, 12.666], [10.148, 2.473, 12.589], [6.388, 6.367, 6.629], [9.855, 1.375, 14.931], [8.786, 3.986, 9.221], [4.925, 8.612, 6.707], [10.295, 4.475, 9.305], [4.45, 1.598, 9.198], [5.206, 7.167, 7.39], [7.241, 8.76, 12.009], [5.641, 7.363, 8.955], [8.546, 9.056, 5.789], [3.449, 7.667, 12.245], [4.771, 2.083, 7.685], [7.656, 3.997, 6.094], [1.02, 5.214, 9.994], [1.164, 9.407, 5.951], [3.706, 4.853, 8.285], [9.131, 0.048, 6.192], [4.846, 4.876, 9.427], [3.899, 6.18, 7.349], [8.133, 3.762, 10.665], [9.299, 10.493, 7.821], [7.367, 4.666, 11.789], [6.017, 0.422, 12.955], [8.606, 7.762, 14.131], [9.624, 7.906, 7.908], [8.657, 8.789, 12.792], [2.091, 8.407, 11.667], [5.817, 9.653, 12.053], [5.315, 9.921, 10.496], [0.422, 7.996, 5.542], [2.976, 0.454, 11.014], [6.524, 5.867, 11.076], [5.313, 6.269, 10.124], [3.931, 3.467, 7.453], [6.352, 2.299, 7.553], [4.395, 0.877, 6.642], [0.125, 0.099, 5.485], [2.744, 9.601, 5.692], [6.318, 6.436, 14.282], [10.12, 1.015, 13.391], [9.46, 7.758, 6.272], [9.993, 8.157, 12.108], [7.792, 2.586, 6.899], [8.871, 6.288, 6.052], [8.431, 5.572, 12.664], [6.495, 3.751, 12.758], [1.304, 9.25, 15.442], [8.246, 1.367, 5.909], [2.422, 0.942, 12.446], [8.867, 2.793, 8.11], [3.256, 0.512, 13.803], [2.251, 5.004, 8.984], [7.91, 5.144, 8.434], [0.645, 8.187, 10.963], [3.472, 9.816, 8.464], [0.152, 9.349, 9.939], [1.849, 2.346, 19.264], [5.941, 7.767, 18.75], [1.521, 9.475, 24.512], [7.098, 5.818, 17.202], [5.78, 2.571, 20.586], [0.696, 0.643, 18.797], [0.588, 3.822, 18.667], [6.764, 5.977, 24.515], [0.539, 9.492, 20.757], [5.95, 3.967, 15.747], [1.836, 7.725, 22.695], [9.579, 9.48, 24.462], [9.575, 5.984, 24.47], [8.559, 0.788, 18.799], [8.478, 2.408, 20.804], [5.616, 0.727, 24.084], [4.366, 4.234, 22.502], [8.208, 5.98, 22.993], [5.681, 9.481, 20.531], [4.561, 7.688, 20.326], [4.366, 0.727, 22.497], [7.091, 4.229, 22.699], [7.316, 6.183, 19.182], [7.09, 0.728, 22.699], [3.24, 5.926, 20.778], [4.322, 5.987, 24.46], [8.542, 6.079, 20.902], [0.515, 2.403, 20.741], [5.62, 4.229, 24.087], [4.705, 0.758, 20.363], [7.09, 7.729, 22.702], [4.521, 4.241, 20.377], [1.839, 0.727, 22.695], [9.618, 0.729, 22.509], [9.578, 2.478, 24.464], [6.765, 9.479, 24.515], [1.836, 4.231, 22.689], [2.954, 9.476, 22.979], [4.323, 9.48, 24.452], [9.804, 0.69, 20.424], [1.971, 9.496, 19.327], [0.373, 0.727, 24.09], [9.617, 4.231, 22.51], [5.615, 7.728, 24.088], [3.927, 9.809, 16.319], [0.374, 4.228, 24.091], [8.066, 3.123, 16.89], [0.371, 7.726, 24.093], [8.473, 9.535, 20.799], [1.52, 5.974, 24.513], [8.508, 7.798, 18.938], [1.52, 2.481, 24.506], [3.2, 4.217, 18.616], [3.197, 2.583, 20.802], [7.268, 2.45, 19.072], [2.956, 5.978, 22.982], [8.206, 9.479, 22.991], [4.323, 2.479, 24.451], [9.855, 4.201, 20.367], [6.764, 2.478, 24.511], [7.407, 9.492, 17.011], [3.222, 9.401, 20.882], [8.208, 2.478, 22.99], [9.878, 7.773, 20.392], [2.955, 2.48, 22.977], [6.026, 0.814, 18.787], [8.269, 4.319, 19.15], [9.618, 7.726, 22.509], [0.45, 5.962, 20.194], [1.749, 6.19, 18.63], [7.156, 9.538, 18.972], [4.365, 7.727, 22.499], [4.517, 4.838, 13.7], [5.657, 3.832, 18.429], [3.156, 7.768, 18.827], [0.945, 6.752, 14.617], [0.666, 8.026, 18.674], [5.758, 7.955, 16.205], [3.053, 6.77, 13.501], [7.102, 1.916, 14.241], [3.486, 3.324, 15.956], [1.179, 5.855, 16.835], [0.136, 3.567, 16.208], [8.46, 5.126, 15.174], [0.967, 0.295, 12.816], [3.203, 0.71, 18.996], [2.583, 10.482, 15.468], [9.677, 10.208, 16.787], [1.881, 1.29, 16.383], [5.753, 5.876, 20.435], [4.173, 5.929, 16.58], [4.415, 4.281, 17.038]]}, "structure_after_r2SCAN": {"cell_angstrom": [10.5, 10.5, 30.0], "elements": "O O O O Si Si O Si Si Si Si O O Si O O O O Si O O O Si O O O Si Si O Si Si Si Si O O O O Si O O O Si O Si O O O O Si O O O O O O Si Si O Si O O O O O Si O O O O Si O O Hf O O O O O O O O O O O O O O Hf O Hf O Hf O O Hf O O O O O Hf Hf O Hf O O O O O Hf O Hf Hf Hf O Hf O Hf O Hf O O O O O O Hf Hf Hf O Hf O O O Hf Hf Hf O O O O Hf Hf O Sr O O Sr O Sr O Sr O O Sr O O O Mo Sr O O O Mo", "tags": "11100110101111110100100100100100010101110111101110000011010011101010010111211112112221122211221212112121222222211222121212121112221211212112111211111111111111111111", "positions_angstrom": [[1.174, 4.695, 11.453], [9.091, 10.388, 12.817], [0.926, 4.294, 13.992], [1.158, 9.436, 7.562], [10.282, 9.322, 8.369], [7.856, 6.35, 13.9], [2.388, 2.665, 12.408], [3.871, 9.848, 6.877], [0.995, 3.562, 12.596], [7.702, 5.45, 6.828], [4.023, 0.159, 9.787], [4.034, 6.75, 10.963], [0.792, 6.858, 10.058], [7.302, 4.774, 16.174], [4.674, 8.658, 12.627], [10.247, 2.486, 12.37], [6.388, 6.367, 6.629], [9.599, 1.484, 14.752], [8.786, 3.986, 9.221], [4.925, 8.612, 6.707], [10.28, 4.516, 9.32], [4.45, 1.598, 9.198], [5.206, 7.167, 7.39], [7.302, 8.744, 11.821], [5.641, 7.363, 8.955], [8.546, 9.056, 5.789], [3.472, 7.668, 12.19], [4.771, 2.083, 7.685], [7.656, 3.997, 6.094], [1.02, 5.27, 9.96], [1.164, 9.407, 5.951], [3.706, 4.853, 8.285], [9.131, 0.048, 6.192], [4.861, 4.863, 9.402], [3.899, 6.18, 7.349], [8.118, 3.726, 10.646], [9.299, 10.493, 7.821], [7.392, 4.595, 11.815], [6.198, 0.252, 13.089], [8.593, 7.862, 14.004], [9.624, 7.906, 7.908], [8.705, 8.821, 12.629], [2.126, 8.459, 11.635], [5.881, 9.622, 12.048], [5.292, 9.998, 10.544], [0.422, 7.996, 5.542], [2.876, 0.489, 10.921], [6.431, 5.753, 11.142], [5.318, 6.248, 10.114], [3.931, 3.467, 7.453], [6.352, 2.299, 7.553], [4.395, 0.877, 6.642], [0.125, 0.099, 5.485], [2.744, 9.601, 5.692], [6.302, 6.541, 14.096], [10.084, 1.11, 13.271], [9.46, 7.758, 6.272], [10.039, 8.083, 12.031], [7.792, 2.586, 6.899], [8.871, 6.288, 6.052], [8.455, 5.618, 12.562], [6.625, 3.673, 12.856], [1.204, 9.137, 15.08], [8.246, 1.367, 5.909], [2.492, 1.046, 12.381], [8.867, 2.793, 8.11], [3.457, 0.556, 13.6], [2.251, 5.004, 8.984], [7.91, 5.144, 8.434], [0.698, 8.214, 10.906], [3.472, 9.816, 8.464], [0.161, 9.398, 9.934], [1.932, 2.786, 19.086], [6.055, 8.199, 18.489], [1.69, 9.916, 24.258], [7.037, 6.136, 16.991], [5.93, 2.989, 20.382], [0.803, 1.1, 18.567], [0.55, 4.088, 18.41], [6.932, 6.418, 24.261], [0.689, 9.913, 20.484], [5.829, 4.237, 15.618], [2.004, 8.166, 22.441], [9.748, 9.921, 24.208], [9.744, 6.425, 24.216], [8.649, 1.161, 18.551], [8.636, 2.84, 20.531], [5.785, 1.168, 23.83], [4.535, 4.676, 22.248], [8.377, 6.422, 22.739], [5.816, 9.932, 20.255], [4.683, 8.122, 20.076], [4.534, 1.169, 22.243], [7.26, 4.67, 22.445], [7.44, 6.642, 18.916], [7.259, 1.17, 22.445], [3.413, 6.389, 20.575], [4.49, 6.428, 24.206], [8.69, 6.548, 20.616], [0.663, 2.836, 20.578], [5.789, 4.67, 23.833], [4.811, 1.212, 20.113], [7.259, 8.17, 22.448], [4.633, 4.687, 20.163], [2.008, 1.168, 22.441], [9.787, 1.17, 22.255], [9.746, 2.92, 24.21], [6.933, 9.92, 24.261], [2.005, 4.672, 22.435], [3.122, 9.918, 22.725], [4.492, 9.921, 24.198], [9.927, 1.113, 20.167], [2.12, 9.96, 19.051], [0.542, 1.168, 23.836], [9.786, 4.672, 22.256], [5.784, 8.169, 23.834], [3.72, 9.802, 16.092], [0.543, 4.669, 23.837], [7.915, 3.385, 16.758], [0.54, 8.167, 23.839], [8.616, 9.939, 20.538], [1.689, 6.415, 24.259], [8.648, 8.271, 18.594], [1.689, 2.922, 24.252], [3.161, 4.704, 18.491], [3.36, 3.0, 20.567], [7.357, 2.852, 18.85], [3.125, 6.42, 22.728], [8.375, 9.92, 22.737], [4.492, 2.921, 24.197], [9.947, 4.622, 20.093], [6.933, 2.92, 24.257], [7.37, 9.96, 16.679], [3.37, 9.866, 20.612], [8.377, 2.92, 22.736], [10.002, 8.229, 20.107], [3.124, 2.921, 22.723], [6.098, 1.259, 18.507], [8.326, 4.752, 18.902], [9.787, 8.167, 22.255], [0.569, 6.392, 19.839], [1.839, 6.676, 18.293], [7.22, 9.99, 18.684], [4.534, 8.168, 22.245], [4.564, 4.85, 13.507], [5.594, 4.169, 18.233], [3.272, 8.212, 18.589], [0.859, 6.747, 14.334], [0.774, 8.531, 18.336], [5.763, 8.238, 15.94], [3.055, 6.747, 13.409], [7.001, 1.77, 14.628], [3.323, 3.558, 15.95], [1.115, 6.175, 16.62], [-0.032, 3.676, 16.084], [8.433, 5.294, 15.064], [1.091, 0.458, 13.038], [3.31, 1.179, 18.727], [2.447, 10.406, 15.09], [9.807, 10.164, 16.629], [1.679, 1.198, 15.94], [5.897, 6.304, 20.158], [4.091, 6.253, 16.406], [4.315, 4.604, 16.894]]}, "run_times": ["melt and quench of 2 cells with the learned potential PET-MAD, 64 runs (164 atoms): 2,013 to 4,847 s each on 4 vCPUs (AMD EPYC, Intel Xeon).", "r²SCAN relaxation, 128 runs (164 atoms): 104 to 1,006 s each on 16 vCPUs (AMD EPYC, Intel Xeon).", "HSE06 single point, 4 runs (164 atoms): 482 to 941 s each on 16 vCPUs (AMD EPYC, Intel Xeon)."]}